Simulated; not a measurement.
{"formula": "Zr6Mn7", "space_group": "C2/m", "property": "relaxed structure and formation energy", "method": {"name": "r²SCAN", "program": "dft", "known_error": "On magnetic metals in our tests, it missed measured formation enthalpies by 0.08 eV per atom and volumes by 2% on average. Its competing phases and elements may have used any of our builds. Put on one zero, their energies agreed within 0.13 meV per atom in nine of ten, but about one magnetic run in fifty ended in another state."}, "notes": ["The hull is built from a list of measured and predicted phases of these elements, in the same method. Most of those were relaxed by a learned potential and then loosely by DFT, which in a few left the potential's cell as it was.", "In our tests the cohesive energies of 22 transition metals missed by 0.4 eV per atom on average, and a compound carries its elements' errors in proportion.", "The states at the Fermi level are averaged over about 0.1 eV.", "A label such as Zr1 counts that element's sites, in the structure's order.", "The formation energy is relative to ω-Zr (lower in r²SCAN than its usual form) and antiferromagnetic δ-Mn (lower in r²SCAN than its usual form).", "Our list of phases has no other structure of this formula, so none was compared.", "A non-collinear magnetic order, of which none was calculated, may be lower.", "r²SCAN can give a metal moments that are too large, or that the real one lacks, and can choose the wrong order.", "r²SCAN's large moments on Mn made several metals' volumes over 5% too large in our tests."], "caution": "Some of these results are doubtful; see the notes after them.", "structure": {"cell": {"a": 8.92, "b": 5.335, "c": 10.195, "beta": 105.7}, "sites": [["Zr", "4i", 0.1666, 0, 0.5022], ["Zr", "4i", 0.3495, 0, 0.0486], ["Zr", "4i", 0.4545, 0, 0.3558], ["Mn", "2a", 0, 0, 0], ["Mn", "4i", 0.0855, 0, 0.777], ["Mn", "8j", 0.1638, 0.2521, 0.2206]], "relaxed_in": "r²SCAN", "before_relaxation": {"source": "a calculated one from the Alexandria database", "space_group": "C2/m", "cell": {"a": 8.518, "b": 5.151, "c": 10.054, "beta": 106.42}, "sites": [["Zr", "4i", 0.1659, 0, 0.4995], ["Zr", "4i", 0.3474, 0, 0.0462], ["Zr", "4i", 0.4515, 0, 0.3505], ["Mn", "2a", 0, 0, 0], ["Mn", "4i", 0.0982, 0, 0.7859], ["Mn", "8j", 0.1544, 0.2494, 0.2126]]}}, "values": {"formation_energy_eV_per_atom": -0.102, "energy_above_hull_meV_per_atom": 36, "cohesive_energy_eV_per_atom": 4.47, "band_gap_eV": 0.0, "states_at_fermi_level_per_eV_per_atom": 0.95, "unenhanced_sommerfeld_coefficient_mJ_per_K2_per_mol_of_atoms": 2.23, "density_g_per_cm3": 6.63, "volume_Å3_per_atom": 17.97, "magnetic_order": "ferrimagnetic", "kind_of_order_is_decided_in_this_method": false, "net_moment_μB_per_formula_unit": 6.84, "dimensions_of_bonding": 3, "is_polar": false, "nearest_neighbours_Å": {"Mn–Mn": 2.59, "Zr–Zr": 2.83}, "neighbours": {"Zr1": "9 Zr at 2.96 to 3.38 Å and 6 Mn at 3.08 to 3.16 Å", "Zr2": "4 Zr (1 at 3.02, 1 at 3.10 and 2 at 3.21 Å) and 12 Mn at 3.02 to 3.17 Å", "Zr3": "8 Zr at 2.83 to 3.38 Å and 6 Mn (4 at 2.92 and 2 at 2.97 Å)", "Mn1": "6 Mn (2 at 2.59 and 4 at 2.69 Å) and 6 Zr (2 at 3.02 and 4 at 3.09 Å) [icosahedron]", "Mn2": "5 Mn (3 at 2.59 and 2 at 2.60 Å) and 7 Zr at 2.97 to 3.17 Å [icosahedron]", "Mn3": "5 Mn at 2.59 to 2.69 Å and 7 Zr at 2.92 to 3.17 Å [icosahedron]"}, "lowest_mixture_of_other_formulas": [{"formula": "ZrMn2", "space_group": "P6_3/mmc", "share_of_atoms": 0.808, "formation_energy_eV_per_atom": -0.171, "structure_is_from": "the Materials Project"}, {"formula": "Zr", "share_of_atoms": 0.192}], "energy_above_that_mixture_meV_per_atom": 36}, "notes_on_the_results": {"notes": ["DFT reaches this structure both by itself and after a learned potential has taken the relaxation's first steps. No distortion of lower symmetry was looked for, except any that an order of spins or orbitals brings, so the crystal may be unstable against one.", "The magnetic order is undecided, since the lowest states are too close to rank with confidence.", "Against the structure on which the magnetic orders were first compared, the lowest one's relaxation strains the crystal by up to 4.0% and shifts atoms by up to 0.09 Å.", "The starting and relaxed structures are both distorted forms of one more symmetric crystal, but about different axes of it. So the two cells' axes are turned against each other, and their lengths and sites can't be compared one by one. The given structure, and any values by direction, are those of one domain of that distortion. A mixture of domains, or warmth, could average the distortion out."]}, "run_times": {"relaxation_and_ground_state": ["The learned potential PET-OMat, first guess at the structure, which DFT may not use (13 atoms): 17 s on 4 vCPUs (Intel Xeon).", "r²SCAN single point, 2 runs (13 atoms, spin-polarised): 13 min (50 k-points) and 23 min (42 k-points) on 4 vCPUs (AMD EPYC).", "r²SCAN single point (13 atoms, 240 k-points, spin-polarised, light settings): 3.3 min on 16 vCPUs (AMD EPYC).", "r²SCAN single point (13 atoms, 240 k-points, spin-polarised, light settings): 1.9 min on one H100 GPU.", "r²SCAN relaxation, 6 runs (13 atoms, spin-polarised): from 20 s (64 k-points, 2 steps) to 6.2 min (192 k-points, 10 steps) on 4 vCPUs, summing to 15 min.", "r²SCAN relaxation, 2 runs (13 atoms, spin-polarised): 28 s (405 k-points, 3 steps) and 63 s (360 k-points, 2 steps) on 16 vCPUs.", "r²SCAN relaxation, 3 runs (spin-polarised): from 6 s (26 atoms, 98 k-points, 8 steps) to 8 s (13 atoms, 192 k-points, 7 steps) on one H100 GPU, summing to 21 s.", "r²SCAN single point, 30 runs (spin-polarised): from 26 s (13 atoms, 240 k-points, light settings) to 11 min (26 atoms, 96 k-points, light settings) on 4 vCPUs, summing to 63 min.", "r²SCAN single point (26 atoms, 120 k-points, spin-polarised, light settings): 27 s on 16 vCPUs (AMD EPYC).", "r²SCAN single point (13 atoms, 192 k-points, spin-polarised, light settings): 3 s on one H100 GPU.", "r²SCAN single point, with its SCF unconverged, 2 runs (13 atoms, 240 k-points, spin-polarised, light settings): 12 to 37 min each on 4 vCPUs.", "r²SCAN single point with band energies, 2 runs (13 atoms, 360 k-points, bands at 251 k-points, spin-polarised): 55 to 84 s each on 16 vCPUs.", "Together these used 13 vCPU-hours and 2.3 min of an H100."]}}